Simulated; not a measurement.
{"formula": "PbGa2O4", "space_group": "Ama2", "property": "orbital make-up of the electronic states", "method": {"name": "r²SCAN, with Löwdin's projections of the states", "program": "our DFT code", "known_error": "In our tests on 61 crystals, our DFT code and VASP agreed within 0.05 eV on a centre and 1 point on a share nine times in ten, but another choice of orbitals often changes a share by 10 to 60% of itself, and typically moves a centre by 0.1 eV, or by 0.3 for an early metal's d and 0.7 for a metal's p."}, "notes": ["Our DFT code projects the states on free atoms' orbitals, made orthogonal by Löwdin's method, and our own script averages over energy, so counts and shares are approximate.", "A shell's centre is the mean energy of the middle 80% of its filled states, over all its element's atoms, and its marks are the means around their 10% and 90% points. Its count includes its share of the bonds, so a formally empty shell has one too.", "What a shell has below the lowest energy that is counted, as in the 2s bands of N, O and F, is left out, so its count can be short.", "Energies are from the valence-band top, and states are counted down to −12 eV, or −17 for Pb 6s and Ga 4s. A shell may have gaps between its marks, so its centre is a mean and needn't be a level. Weight in a distant band can pull a mark far out, and the centre too.", "The shares of the highest filled and the lowest empty state are means over any states that are degenerate with them. Those within 0.3 eV can differ, since a flatter band nearby can outweigh that state.", "The rest of the states lies in shells that aren't named, such as most elements' outer s, or in no orbital, as between the atoms.", "These states are calculated without spin–orbit coupling, which would split Pb 6p.", "The remaining notes are on the crystal's structure and ground state.", "The gap in r²SCAN is typically 20 to 30% too narrow, by our tests.", "With spin–orbit coupling a gap in r²SCAN is usually too narrow, so it needn't be nearer the real one than the gap without."], "values": {"filled_shells": {"Pb 6s": {"electrons_per_atom": 1.8, "centre_eV": -5.04, "lower_mark_eV": -6.8, "upper_mark_eV": -0.3}, "Pb 6p": {"electrons_per_atom": 0.9, "centre_eV": -2.2, "lower_mark_eV": -3.9, "upper_mark_eV": -0.4}, "Ga 4s": {"electrons_per_atom": 0.5, "centre_eV": -5.47, "lower_mark_eV": -7.5, "upper_mark_eV": -3.4}, "Ga 4p": {"electrons_per_atom": 0.8, "centre_eV": -3.27, "lower_mark_eV": -5.7, "upper_mark_eV": -1.7}, "O 2p": {"electrons_per_atom": 5.0, "centre_eV": -2.17, "lower_mark_eV": -5.2, "upper_mark_eV": -0.6}}, "shares_within_0.3_eV_of_the_valence_band_top_percent": {"O 2p": 71, "Pb 6s": 18, "Pb 6p": 7, "Ga 4p": 1, "the rest": 3}, "shares_within_0.3_eV_of_the_conduction_band_bottom_percent": {"Pb 6p": 50, "O 2p": 14, "Ga 4s": 10, "Ga 4p": 9, "Pb 6s": 1, "the rest": 16}, "shares_of_the_highest_filled_state_percent": {"O 2p": 67, "Pb 6s": 20, "Pb 6p": 10, "Ga 4p": 1, "the rest": 3}, "shares_of_the_lowest_empty_state_percent": {"Pb 6p": 56, "O 2p": 16, "Ga 4p": 7, "Ga 4s": 5, "the rest": 15}}, "structure": {"cell": {"a": 8.587, "b": 9.433, "c": 5.236}, "sites": [["Pb", "4b", 0.25, 0.028, 0], ["Ga", "8c", 0.0524, 0.1726, 0.4635], ["O", "4a", 0, 0, 0.3268], ["O", "4b", 0.25, 0.1898, 0.3223], ["O", "8c", 0.0608, 0.1839, 0.8125]], "relaxed_in": "r²SCAN", "starting_structure": "a measured one from the Crystallography Open Database"}, "ground_state": {"method": "r²SCAN", "program": "our DFT code", "energy_above_hull_meV_per_atom": 1, "magnetic_order": "none"}, "run_times": {"this_property": ["Our DFT code, r²SCAN single point with density of states (14 atoms, 108 k-points, 1,008-point k-mesh for the density of states): 27 s on 16 vCPUs (AMD EPYC)."]}}